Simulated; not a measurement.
{"formula": "C14H7F4NO", "space_group": "P-1", "property": "electric field gradients and quadrupole couplings", "method": {"name": "r²SCAN+rVV10", "program": "dft", "known_error": "In our tests on 74 crystals, 83 quadrupole couplings of various elements lay typically 10% from the measured ones, and within 25% four times in five, though small ones can be far off."}, "notes": ["The gradients are for atoms at rest. Vzz is the tensor's principal value of largest size. A coupling is the size of eQVzz/h, for the isotope's tabulated quadrupole moment Q (Stone, IAEA, INDC(NDS)-0833, 2021). A site's number counts its element's sites in the structure's order.", "Our tests had no ²H, and no ¹⁴N in a molecule. Where water or a CH₃, NH₃ or NH₄ group turns, a measured coupling is an average, and can be far smaller.", "The remaining notes are on the crystal's structure and ground state.", "In a crystal of molecules, the gap in r²SCAN+rVV10 was typically 35 to 45% narrower than by G₀W₀ in our tests."], "structure": {"cell": {"a": 6.161, "b": 7.117, "c": 12.09, "alpha": 88.11, "beta": 80.51, "gamma": 87.41}, "sites": [["C", "2i", 0.0567, 0.3248, 0.2171], ["C", "2i", 0.0852, 0.2515, 0.4104], ["C", "2i", 0.0995, 0.1816, 0.6051], ["C", "2i", 0.1035, 0.1161, 0.8024], ["C", "2i", 0.1133, 0.8062, 0.1716], ["C", "2i", 0.1239, 0.7443, 0.3694], ["C", "2i", 0.1391, 0.6806, 0.5553], ["C", "2i", 0.1655, 0.6092, 0.7494], ["C", "2i", 0.1808, 0.2571, 0.2952], ["C", "2i", 0.2015, 0.1827, 0.4936], ["C", "2i", 0.2056, 0.1114, 0.6937], ["C", "2i", 0.2234, 0.74, 0.255], ["C", "2i", 0.2605, 0.61, 0.6394], ["C", "2i", 0.3511, 0.283, 0.0662], ["H", "2i", 0.2537, 0.5547, 0.8147], ["H", "2i", 0.3502, 0.2076, 0.2719], ["H", "2i", 0.3775, 0.3097, -0.0238], ["H", "2i", 0.3708, 0.1313, 0.4721], ["H", "2i", 0.3823, 0.1333, 0.0836], ["H", "2i", 0.4271, 0.5535, 0.6132], ["H", "2i", 0.4624, 0.3654, 0.1049], ["O", "2i", 0.1277, 0.3387, 0.1056], ["N", "2i", 0.2382, 0.6783, 0.448], ["F", "2i", 0.203, 0.0464, 0.8855], ["F", "2i", 0.2073, 0.7992, 0.0644], ["F", "2i", 0.4108, 0.0364, 0.6705], ["F", "2i", 0.428, 0.6661, 0.2269]], "relaxed_in": "r²SCAN+rVV10", "starting_structure": "a measured one from the Crystallography Open Database"}, "values": {"sites": {"C1": {"Vzz_1e21_V_per_m2": -3.49, "asymmetry": 0.02}, "C2": {"Vzz_1e21_V_per_m2": 2.85, "asymmetry": 0.14}, "C3": {"Vzz_1e21_V_per_m2": 1.92, "asymmetry": 0.54}, "C4": {"Vzz_1e21_V_per_m2": 4.2, "asymmetry": 0.47}, "C5": {"Vzz_1e21_V_per_m2": 4.16, "asymmetry": 0.51}, "C6": {"Vzz_1e21_V_per_m2": 1.55, "asymmetry": 0.39}, "C7": {"Vzz_1e21_V_per_m2": 2.45, "asymmetry": 0.7}, "C8": {"Vzz_1e21_V_per_m2": 2.64, "asymmetry": 0.45}, "C9": {"Vzz_1e21_V_per_m2": 1.34, "asymmetry": 0.32}, "C10": {"Vzz_1e21_V_per_m2": 3.09, "asymmetry": 0.1}, "C11": {"Vzz_1e21_V_per_m2": 4.32, "asymmetry": 0.56}, "C12": {"Vzz_1e21_V_per_m2": 4.38, "asymmetry": 0.55}, "C13": {"Vzz_1e21_V_per_m2": 3.18, "asymmetry": 0.26}, "C14": {"Vzz_1e21_V_per_m2": 4.47, "asymmetry": 0.1}, "H1": {"Vzz_1e21_V_per_m2": 2.92, "asymmetry": 0.05, "isotope": "2H", "quadrupole_coupling_size_MHz": 0.202, "highest_NQR_line_MHz": 0.154}, "H2": {"Vzz_1e21_V_per_m2": 2.9, "asymmetry": 0.1, "isotope": "2H", "quadrupole_coupling_size_MHz": 0.2, "highest_NQR_line_MHz": 0.155}, "H3": {"Vzz_1e21_V_per_m2": 2.82, "asymmetry": 0.09, "isotope": "2H", "quadrupole_coupling_size_MHz": 0.195, "highest_NQR_line_MHz": 0.15}, "H4": {"Vzz_1e21_V_per_m2": 2.85, "asymmetry": 0.07, "isotope": "2H", "quadrupole_coupling_size_MHz": 0.197, "highest_NQR_line_MHz": 0.151}, "H5": {"Vzz_1e21_V_per_m2": 2.7, "asymmetry": 0.08, "isotope": "2H", "quadrupole_coupling_size_MHz": 0.186, "highest_NQR_line_MHz": 0.144}, "H6": {"Vzz_1e21_V_per_m2": 2.72, "asymmetry": 0.05, "isotope": "2H", "quadrupole_coupling_size_MHz": 0.188, "highest_NQR_line_MHz": 0.144}, "H7": {"Vzz_1e21_V_per_m2": 2.74, "asymmetry": 0.08, "isotope": "2H", "quadrupole_coupling_size_MHz": 0.189, "highest_NQR_line_MHz": 0.145}, "O": {"Vzz_1e21_V_per_m2": 17.0, "asymmetry": 0.64, "isotope": "17O", "quadrupole_coupling_size_MHz": 10.5, "highest_NQR_line_MHz": 2.95}, "N": {"Vzz_1e21_V_per_m2": -9.26, "asymmetry": 0.14, "Vzz_axis": "at 60° to its shortest bond (to C)", "isotope": "14N", "quadrupole_coupling_size_MHz": 4.57, "highest_NQR_line_MHz": 3.6}, "F1": {"Vzz_1e21_V_per_m2": 28.8, "asymmetry": 0.14}, "F2": {"Vzz_1e21_V_per_m2": 28.9, "asymmetry": 0.15}, "F3": {"Vzz_1e21_V_per_m2": 28.2, "asymmetry": 0.12}, "F4": {"Vzz_1e21_V_per_m2": 28.4, "asymmetry": 0.14}}}, "ground_state": {"method": "r²SCAN+rVV10", "program": "dft", "energy_above_hull_meV_per_atom": 354, "magnetic_order": "none"}, "notes_on_the_results": {"notes": ["By Löwdin's projections, N's p orbital along the axis of Vzz holds 1.61 electrons, and the two across it 1.15 each on average. These counts move charge from anions to cations, so they compare only between sites with like neighbours, and to about 0.03 electron. In our tests such counts followed large changes of a gradient, but not always those of about 10%.", "The remaining notes are on the crystal's structure and ground state.", "Its volume ends 8% smaller than in the measured structure from which it began. The calculation leaves out thermal and zero-point expansion."]}, "run_times": {"this_property": ["r²SCAN+rVV10 single point with electric field gradients (54 atoms, 90 k-points): 25 s on 16 vCPUs (Intel Xeon).", "r²SCAN+rVV10 single point (54 atoms, 90 k-points): 60 s on 16 vCPUs (Intel Xeon).", "Together these used 23 vCPU-minutes."]}}